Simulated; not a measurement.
{"formula": "CsAgNpS3", "space_group": "Cmcm", "property": "dielectric response", "method": {"name": "r²SCAN+rVV10 finite displacements for the vibrations and the Born charges, by forces and Berry phases, and HSE06 perturbation theory for the electronic permittivity, at 0 K, in its magnetic order", "program": "dft", "known_error": "In our tests of this method on magnetic insulators in which HSE06 gave a value, most of them with a U, the electronic permittivity was typically 5% from the measured one (12 crystals, whose mean errors reached 10%), and the static one typically 7% (15, many measured at room temperature, whose mean errors reached 21%)."}, "notes": ["Perturbation theory here doesn't take r²SCAN with spin, so the electronic permittivity is HSE06's, on the same structure.", "The indices and the reflectance, at normal incidence, hold well below the gap and above the vibrations, and the polarisability is by Clausius and Mossotti's relation. A single permittivity is a mean over directions, and the single index and the reflectance follow from the mean electronic permittivity. The principal indices are listed lowest first, and the birefringence is their spread.", "Tensors have x along a and y in the plane of a and b, and a Born tensor is that of the atom at its site's listed position, with a row for each direction of the field. An element's sites are numbered in the structure's order.", "The listed frequencies are harmonic, at Γ and transverse, with each degenerate set given once. Stability away from Γ wasn't calculated.", "The values leave out spin–orbit coupling.", "The remaining notes are on the crystal's structure and ground state.", "A partly filled 5f shell has several states in r²SCAN, and a calculation can end in one that is up to 0.1 eV per atom above the lowest, with another gap and another ranking of the magnetic orders.", "The ground state's moments on neptunium are the spins alone, without the orbital moments that spin–orbit coupling brings. The real moments on neptunium, and their order, may be quite different, or they may vanish.", "r²SCAN puts the filled 5f levels of neptunium too high and the empty ones too low, so the real gap may be much wider than r²SCAN's.", "r²SCAN+rVV10 can choose the wrong magnetic order, or give one to a crystal that really has none."], "caution": "Some of these results are doubtful; see the notes after them.", "values": {"static_permittivity": 10.5, "electronic_permittivity": 5.4, "ionic_permittivity": 5.07, "refractive_index": 2.32, "principal_refractive_indices": [2.0, 2.454, 2.487], "birefringence": 0.487, "reflectance_below_the_gap": 0.159, "electronic_polarisability_Å3_per_formula_unit": 23.0, "static_permittivity_tensor": [[13.0, 0, 0], [0, 6.44, 0], [0, 0, 11.9]], "electronic_permittivity_tensor": [[6.02, 0, 0], [0, 4.0, 0], [0, 0, 6.18]], "born_charges_e": [{"site": "Cs", "mean": 1.42, "tensor": [[1.1, 0, 0], [0, 1.93, 0], [0, 0, 1.23]]}, {"site": "Ag", "mean": 0.26, "tensor": [[0.36, 0, 0], [0, 0.26, 0], [0, 0, 0.16]]}, {"site": "Np", "mean": 4.34, "tensor": [[6.01, 0, 0], [0, 1.68, 0.1], [0, -0.15, 5.33]]}, {"site": "S1", "mean": -2.06, "tensor": [[-1.27, 0, 0], [0, -0.86, 0], [0, 0, -4.06]]}, {"site": "S2", "mean": -1.98, "tensor": [[-3.1, 0, 0], [0, -1.5, 0.08], [0, 0.29, -1.33]]}], "infrared_active_frequencies_cm-1": [54, 55, 61, 74, 83, 85, 110, 118, 192, 216, 235, 235, 239, 243, 270, 285], "permittivity_that_each_adds": [0.11, 0.01, 0.18, 0.12, 0.03, 0.41, 0.27, 0.0, 2.2, 0.88, 0.04, 0.56, 0.15, 0.0, 0.09, 0.01], "other_optical_frequencies_cm-1": [45, 52, 59, 61, 75, 78, 95, 189, 192, 194, 212, 219, 237, 238, 275, 282, 299], "highest_polar_longitudinal_frequency_cm-1": 298}, "structure": {"cell": {"a": 4.102, "b": 15.105, "c": 10.474}, "sites": [["Cs", "4c", 0, 0.2589, 0.25], ["Ag", "4c", 0, 0.5447, 0.25], ["Np", "4a", 0, 0, 0], ["S", "4c", 0, 0.9456, 0.25], ["S", "8f", 0, 0.383, 0.5382]], "relaxed_in": "r²SCAN+rVV10", "starting_structure": "a measured one from the Crystallography Open Database"}, "ground_state": {"method": "r²SCAN+rVV10", "program": "dft", "energy_above_hull_meV_per_atom": 0, "magnetic_order": "ferromagnetic", "kind_of_order_is_decided_in_this_method": false}, "notes_on_the_results": {"notes": ["Of the 5.07 that the ions add to the mean permittivity, 2.20 comes from the vibration at 192 cm⁻¹ (kinetic energy 80% S and 19% Np), 0.88 from that at 216 cm⁻¹ (77% S and 16% Np) and 0.56 from that at 235 cm⁻¹ (86% S and 13% Np). The lowest vibration that adds 0.1 or more is at 54 cm⁻¹ (76% Cs and 18% Np), and adds 0.11. The polar vibrations' mean frequency, weighted by what each adds and taken over inverse squares, is 132 cm⁻¹.", "The lowest optical vibration's kinetic energy is 93% Cs, and the highest one's 98% S.", "Where the gap without exact exchange is narrow or closed, as it is here, HSE06's electronic permittivity can be far off.", "The structure's symmetry forbids piezoelectricity.", "For comparison, the crystal was relaxed again and calculated wholly in PBEsol, with a U of 4 eV on Np, without dispersion forces. Its volume there is 1.2% smaller. Its gap on the k-mesh is then 1.13 eV. That gives a mean electronic permittivity of 6.26 and a static one of 12.1, with the lowest vibration at 42 cm⁻¹. That relaxation, and any run in PBEsol with phonons or Berry phases, count in this record's times, but not in its values.", "The remaining notes are on the crystal's structure and ground state.", "The magnetic order is undecided, since the lowest states are too close to rank with confidence."]}, "run_times": {"this_property": ["r²SCAN+rVV10 finite-difference Γ-point phonons with their ground state (12 atoms, 80 k-points, spin-polarised): 16 min on 16 vCPUs (AMD EPYC).", "r²SCAN+rVV10 single point with Berry-phase polarisation, 16 runs (12 atoms, 324 k-points, spin-polarised): 2.8 to 8.9 min each on 16 vCPUs (AMD EPYC), summing to 94 min.", "HSE06 single point (12 atoms, 48 k-points, spin-polarised): 9.7 min on 16 vCPUs (AMD EPYC).", "HSE06 DFPT permittivity and Born charges with their ground state (12 atoms, 48 k-points, spin-polarised): 65 min on 32 vCPUs (AMD EPYC).", "PBEsol+U single point, 5 runs (12 atoms, spin-polarised): from 12 s (20 k-points, light settings) to 70 s (120 k-points) on 4 vCPUs (AMD EPYC), summing to 2.5 min.", "PBEsol+U search for the lowest filling of the orbitals, 2 runs (12 atoms, 10 k-points, spin-polarised, light settings): 14 s to 2.5 min each on 4 vCPUs (AMD EPYC).", "PBEsol+U relaxation (12 atoms, 48 k-points, spin-polarised, 7 steps): 66 s on 16 vCPUs (AMD EPYC).", "PBEsol+U single point with band energies, 2 runs (12 atoms, 120 k-points, spin-polarised): 17 s (bands at 27 k-points) and 19 s (bands at 52 k-points) on 16 vCPUs (AMD EPYC).", "PBEsol+U DFPT Γ-point phonons, permittivity and Born charges with their ground state (12 atoms, 80 k-points, 288-point k-mesh for the field's response in a reduced basis, spin-polarised): 43 min on 16 vCPUs (AMD EPYC).", "Together these used 79 vCPU-hours."]}}